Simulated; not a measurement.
{"formula": "La8Al2Sn", "space_group": "Immm", "property": "optical response and colour of a metal", "method": {"name": "r²SCAN", "program": "dft", "known_error": "In our tests on 21 metals, its reflectance near 633 nm missed the measured one by 4 percentage points in the median, but by 19 to 28 in copper, TiN and AuAl₂, and in an earlier test by 38 in VN."}, "notes": ["The spectrum is that of independent particles, without local fields or spin–orbit coupling. The free electrons' damping isn't calculated, but taken as 0.1 eV. The transitions between bands are smeared by 0.1 eV, and their lifetimes, which would smooth peaks and dips, are left out.", "A reflectance is a flat surface's at normal incidence, and the colour is that of its mirror reflection in daylight. They and ε are means over polarisations. The film is free-standing and has that mean ε, and the sunlight is AM1.5G. The sphere is far smaller than the wavelength, and a value for a range is a mean over photon energy.", "r²SCAN misplaces the f levels of La, so the transitions from or to them are unreliable.", "The lowest plasmon is taken as the first energy at which ε₁ rises through zero with an ε₂ under 2, or under 5 if that zero is sharp. The strongest peak of energy loss can lie far higher. Over 8 eV ε₁ often grazes zero, so the plasmon can be many eV wide, and another zero could have counted. Its energy hasn't been tested against measurement."], "values": {"unscreened_plasma_energy_of_free_electrons_eV": 2.35, "polarisation_of_plasmon_and_onset": "none, as they are those of the mean ε", "lowest_plasmon_eV": 11.25, "interband_onset_eV": null, "reflectance_percent": {"450 nm": 61, "550 nm": 62, "633 nm": 63, "650 nm": 64}, "permittivity_at_633_nm": {"ε1": -8.6, "ε2": 21}, "interband_ε2": {"0.5 eV": 93, "0.75 eV": 59, "1 eV": 43, "1.25 eV": 39, "1.5 eV": 34, "2 eV": 21, "3 eV": 11, "5 eV": 5.7}, "plasmonic_quality_−ε1/ε2_at_633_nm": 0.4, "colour_CIELAB": {"L*": 83, "a*": 1, "b*": 2, "C*": 2}, "sunlight_absorbed_by_an_opaque_piece_percent": 35, "daylight_through_a_10_nm_film_percent": 23, "width_of_hyperbolic_range_eV": 0.0, "absorption_of_a_small_sphere_in_water_um2_per_um3": {"400 to 700 nm": 17, "700 to 1350 nm": 4.1}, "mean_interband_ε2_from_800_to_2500_nm": 49}, "structure": {"cell": {"a": 5.096, "b": 8.779, "c": 15.702}, "sites": [["La", "4g", 0, 0.3287, 0], ["La", "4i", 0, 0, 0.1474], ["La", "8l", 0, 0.2254, 0.3445], ["Al", "4j", 0.5, 0, 0.306], ["Sn", "2b", 0, 0.5, 0.5]], "relaxed_in": "r²SCAN", "starting_structure": "a calculated one from the Alexandria database"}, "ground_state": {"method": "r²SCAN", "program": "dft", "energy_above_hull_meV_per_atom": 86, "magnetic_order": "none"}, "notes_on_the_results": {"notes": ["The free electrons' plasma energy is 2.35 eV (2.4 along a, 2.3 along b and 2.3 along c). With the transitions between bands, the lowest plasmon lies at 11.25 eV, where the mean ε₁ rises through zero and ε₂, with the free electrons' part, is 0.50.", "The mean ε₂ of the transitions between bands is already over 1 at 0.3 eV, the lowest energy that is looked at, so no onset is given. A clear window, in which it stays under 1 just above the plasmon, is looked for only where the plasmon lies under 5 eV.", "At 633 nm, depending on the polarisation, it reflects 61% along a, 67% along b and 63% along c, a contrast of 6 points.", "The absorption of a small sphere of it in water has no strong, clear peak between 0.5 and 5 eV, but rises to 91 μm² per μm³ by 5 eV. The sphere's plasmon needs ε₁ near −3.5 and a small ε₂.", "From 1.01 eV to 1.38 eV, ε₁ is negative for one polarisation and positive for another. But to count as hyperbolic it has to be larger in size than ε₂ in both, and no such range is 0.05 eV wide. Within that stretch it comes nearest at 1.24 eV, where ε is 5.2 + 37i along a, −5.3 + 45i along b and −13 + 36i along c."]}, "run_times": {"this_property": ["r²SCAN single point with independent-particle optics (11 atoms, 192 k-points, 96-point k-mesh for the optics, 246 bands, k·p interpolation between the k-points): 3.0 min on 4 vCPUs (AMD EPYC)."]}}